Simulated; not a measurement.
{"formula": "K3BrCl2", "space_group": "P-3m1", "property": "spin–orbit splittings at the band edges", "method": {"name": "r²SCAN with spin–orbit coupling", "program": "dft", "known_error": "In our tests on 11 semiconductors with no atom heavier than tellurium, r²SCAN's split-off energies were typically 5% under the measured ones (in Carrier and Wei, arXiv:cond-mat/0403409), while its gaps are usually too narrow, and its spin splittings have had only one test against measurement (Sakano et al., arXiv:1205.3005)."}, "notes": ["The bands, and so the gap, were made self-consistent with spin–orbit coupling, with no atom moved.", "The crystal has an inversion, which with time reversal keeps every level twofold, so no band's spins are split.", "The remaining notes are on the crystal's structure and ground state.", "The gap of a halide in r²SCAN+rVV10 is typically 25 to 35% too narrow, by our tests."], "structure": {"cell": {"a": 4.477, "c": 10.989}, "sites": [["K", "1a", 0, 0, 0], ["K", "2d", "1/3", "2/3", 0.3224], ["Br", "1b", 0, 0, 0.5], ["Cl", "2d", "1/3", "2/3", 0.8388]], "relaxed_in": "r²SCAN+rVV10", "starting_structure": "a calculated one from the Materials Project"}, "values": {"r²SCAN_gap_without_the_coupling_eV": 5.32, "r²SCAN_gap_with_the_coupling_eV": 5.17, "valence_top_at": "Γ", "conduction_bottom_at": "Γ", "valence_split_off_energy_eV": 0.39, "valence_spin_splitting_meV": 0, "valence_spin_splitting_coefficient_α_eV_Å": 0, "conduction_spin_splitting_meV": 0, "conduction_spin_splitting_coefficient_α_eV_Å": 0}, "ground_state": {"method": "r²SCAN+rVV10", "program": "dft", "energy_above_hull_meV_per_atom": 2, "magnetic_order": "none"}, "notes_on_the_results": {"notes": ["Without the coupling, the valence edge at Γ has three levels within 295 meV. With it, the second pair of levels there lies 190 meV lower than the first, and the third 560 meV lower. That fits one threefold level which the crystal field has split, with a split-off energy of 387 meV, though the levels' orbitals weren't examined.", "Without the coupling, the conduction edge isn't a threefold level that lies clear of the other bands, so it gets no split-off energy."]}, "run_times": {"this_property": ["r²SCAN single point, 2 runs (6 atoms): 5 s (75 k-points) and 13 s (243 k-points) on 4 vCPUs (Intel Xeon).", "r²SCAN single point with band energies, 2 runs (6 atoms, 75 k-points): 5 s (bands at 3 k-points) and 10 s (bands at 51 k-points) on 4 vCPUs (Intel Xeon).", "r²SCAN+SOC single point with band energies (6 atoms, 75 k-points, with a search for the band edges over many further k-points): 8 s on 16 vCPUs (Intel Xeon).", "Together these used 4.3 vCPU-minutes."]}}